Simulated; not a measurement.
{"formula": "AgMgSn2Se4", "space_group": "P2/m", "property": "optical response and colour of a metal", "method": {"name": "r²SCAN", "program": "dft", "known_error": "In our tests on 21 metals, its reflectance near 633 nm missed the measured one by 4 percentage points in the median, but by 19 to 28 in copper, TiN and AuAl₂, and in an earlier test by 38 in VN."}, "notes": ["The spectrum is that of independent particles, without local fields or spin–orbit coupling. The free electrons' damping isn't calculated, but taken as 0.1 eV. The transitions between bands are smeared by 0.1 eV, and their lifetimes, which would smooth peaks and dips, are left out.", "A reflectance is a flat surface's at normal incidence, and the colour is that of its mirror reflection in daylight. They and ε are means over polarisations. The film is free-standing and has that mean ε, and the sunlight is AM1.5G. The sphere is far smaller than the wavelength, and a value for a range is a mean over photon energy.", "The lowest plasmon is taken as the first energy at which ε₁ rises through zero with an ε₂ under 2, or under 5 if that zero is sharp. The strongest peak of energy loss can lie far higher. Over 8 eV ε₁ often grazes zero, so the plasmon can be many eV wide, and another zero could have counted. Its energy hasn't been tested against measurement."], "values": {"unscreened_plasma_energy_of_free_electrons_eV": 3.02, "least_unscreened_plasma_energy_over_polarisations_eV": 2.69, "polarisation_of_plasmon_and_onset": "in the direction in which the crystal conducts best", "lowest_plasmon_eV": 15.9, "interband_onset_eV": 0.62, "reflectance_percent": {"450 nm": 42, "550 nm": 35, "633 nm": 34, "650 nm": 34}, "permittivity_at_633_nm": {"ε1": 9.9, "ε2": 7.7}, "interband_ε2": {"0.5 eV": 1.7, "0.75 eV": 6.4, "1 eV": 15, "1.25 eV": 4.7, "1.5 eV": 3.1, "2 eV": 7.2, "3 eV": 13, "5 eV": 8.7}, "colour_CIELAB": {"L*": 66, "a*": 0, "b*": -9, "C*": 9}, "sunlight_absorbed_by_an_opaque_piece_percent": 63, "daylight_through_a_10_nm_film_percent": 44, "width_of_hyperbolic_range_eV": 0.0, "absorption_of_a_small_sphere_in_water_um2_per_um3": {"400 to 700 nm": 7.6, "700 to 1350 nm": 6.1}, "mean_interband_ε2_from_800_to_2500_nm": 7.0}, "structure": {"cell": {"a": 6.964, "b": 4.047, "c": 7.099, "beta": 109.31}, "sites": [["Ag", "1a", 0, 0, 0], ["Mg", "1f", 0, 0.5, 0.5], ["Sn", "1e", 0.5, 0.5, 0], ["Sn", "1g", 0.5, 0, 0.5], ["Se", "2m", 0.2308, 0, 0.7326], ["Se", "2n", 0.2365, 0.5, 0.2567]], "relaxed_in": "r²SCAN", "starting_structure": "a calculated one from the Alexandria database"}, "ground_state": {"method": "r²SCAN", "program": "dft", "energy_above_hull_meV_per_atom": 48, "magnetic_order": "none"}, "notes_on_the_results": {"notes": ["The free electrons' plasma energy is 3.02 eV (3.3 at 7° from a, 3.1 along b and 2.7 nearly perpendicular to the ab plane). The plasmon is given for light polarised in the direction in which the crystal conducts best. That polarisation's ε₁ first rises through zero at 0.69 eV, but with an ε₂ of 5.5 that is too damped to count as a plasmon. The lowest zero that is sharp, or has little loss, is the plasmon at 15.90 eV.", "Up to 8 eV, the mean ε₂ of the transitions between bands has local peaks of 15 at 1.0 eV, 8.0 at 1.8 eV and 18 at 3.6 eV. For light polarised in the direction in which the crystal conducts best, the ε₂ of the transitions between bands first reaches 1 at 0.62 eV. A clear window, in which it stays under 1 just above the plasmon, is looked for only where the plasmon lies under 5 eV.", "At 633 nm, depending on the polarisation, the reflectance runs from 32 to 36%, a contrast of 4 points.", "Between 0.5 and 5 eV, a small sphere of it in water absorbs with its most prominent peak at 1.16 eV, where its cross-section for each volume is 11 μm² per μm³ and ε is 0.72 + 4.9i for the polarisation that absorbs most. By 5 eV that cross-section has risen further, to 60. The sphere's plasmon needs ε₁ near −3.5 and a small ε₂.", "From 7.19 eV to 7.52 eV, ε₁ is negative for one polarisation and positive for another, and that is the widest of several such stretches. But to count as hyperbolic it has to be larger in size than ε₂ in both, and no such range is 0.05 eV wide. Within that stretch it comes nearest at 7.40 eV, where ε is −0.38 + 4.3i nearly perpendicular to the ab plane and 0.31 + 4.0i at 4° from a."]}, "run_times": {"this_property": ["r²SCAN single point with independent-particle optics (8 atoms, 320 k-points, 160-point k-mesh for the optics, 115 bands, k·p interpolation between the k-points): 86 s on 4 vCPUs (AMD EPYC)."]}}